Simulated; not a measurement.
{"formula": "LaCoB3O7", "space_group": "Cmme", "property": "band gap and magnetic moments under pressure", "method": {"name": "r²SCAN+U (U = 2.3 eV on Co), from cells of slightly less and more volume with the shape and atoms relaxed, at 0 K", "program": "dft", "known_error": "In our tests of r²SCAN on nine mostly stiff crystals without moments, the gap's dE/d ln V was on average 1.0 eV from the measured one and its dE/dP 7 meV per GPa, though a soft crystal's error per GPa can be many times that, and those tests say nothing of a magnet's slopes."}, "notes": ["The remaining notes are on the crystal's structure and ground state.", "In our tests on oxides, the gap in r²SCAN with a U missed measured ones by 0.5 eV on average, and was about as often too wide as too narrow.", "r²SCAN+U can choose the wrong magnetic order, or give one to a crystal that really has none."], "values": {"gap_slope_with_pressure_meV_per_GPa": -8.6, "gap_slope_with_log_volume_eV": 1.75, "least_direct_gap_slope_with_log_volume_eV": 1.75, "log_moment_slope_with_log_volume": 0.02, "hydrostatic_bulk_modulus_GPa": 203}, "structure": {"cell": {"a": 8.038, "b": 11.854, "c": 4.652}, "sites": [["La", "4e", 0.25, 0.25, 0], ["Co", "4c", 0, 0, 0], ["B", "4b", 0.25, 0, 0.5], ["B", "8m", 0, 0.1352, 0.4601], ["O", "4g", 0, 0.25, 0.3262], ["O", "8m", 0, 0.14, 0.7624], ["O", "16o", 0.1476, 0.0764, 0.321]], "relaxed_in": "r²SCAN+U (U = 2.3 eV on Co)", "starting_structure": "a guess, made by putting other elements into another crystal's structure, and relaxing or resizing it with learned potentials"}, "ground_state": {"method": "r²SCAN+U", "program": "dft", "energy_above_hull_meV_per_atom": 0, "band_gap_eV": 3.1, "magnetic_order": "antiferromagnetic"}, "notes_on_the_results": {"notes": ["With 2% less and more volume (steps of 0.02 in ln V), and the shape and atoms relaxed, in the same magnetic order, the pressure changes by +4.23 and −3.89 GPa, which is a bulk modulus of 203 GPa. Each 1% of volume changes a by 0.36%, b by 0.26% and c by 0.38%.", "The r²SCAN+U gap changes by −37 meV when squeezed and by +33 meV when stretched, so dE/d ln V is 1.75 eV and dE/dP is −8.6 meV per GPa.", "The gap stays direct, so the least direct gap has nearly the same slope.", "The integral of the spin density's size, which is 0.25 μB per atom, changes by −0.04% when squeezed and by +0.03% when stretched, so d ln m/d ln V is 0.02."]}, "run_times": {"this_property": ["r²SCAN+U relaxation in a fixed cell, 6 runs (48 atoms, 96 k-points, spin-polarised): from 34 s (2 steps) to 49 s (4 steps) on 16 vCPUs, summing to 4.4 min.", "r²SCAN+U single point with band energies, 3 runs (48 atoms, 96 k-points, spin-polarised): from 28 s (bands at 24 k-points) to 44 s (bands at 40 k-points) on 16 vCPUs (AMD EPYC), summing to 1.7 min.", "Together these used 97 vCPU-minutes."]}}